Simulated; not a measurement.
{"formula": "Sc4SbPSe2", "space_group": "P2/m", "property": "relaxed structure and formation energy", "method": {"name": "r²SCAN", "program": "dft", "known_error": "On compounds other than oxides and halides in our tests, it missed measured formation enthalpies by 0.06 eV per atom and volumes by 1.6% on average. Its competing phases and elements may have used any of our builds. Put on one zero, their energies agreed within 0.13 meV per atom in nine of ten, but about one magnetic run in fifty ended in another state."}, "notes": ["A learned potential took the relaxation's first steps, and DFT finished it. No distortion of lower symmetry was looked for, except any that an order of spins or orbitals brings, so the crystal may be unstable against one.", "The values with spin–orbit coupling rest on a further run, with no atom moved. All the others leave it out.", "The hull is built from a list of measured and predicted phases of these elements, in the same method. Most of those were relaxed by a learned potential and then loosely by DFT, which in a few left the potential's cell as it was.", "In our tests the cohesive energies of 22 transition metals missed by 0.4 eV per atom on average, and a compound carries its elements' errors in proportion.", "The states at the Fermi level are averaged over about 0.1 eV.", "A label such as Sc1 counts that element's sites, in the structure's order.", "Our list of phases has no other structure of this formula, so none was compared."], "values": {"formation_energy_eV_per_atom": -1.619, "energy_above_hull_meV_per_atom": 58, "cohesive_energy_eV_per_atom": 5.01, "band_gap_eV": 0.0, "states_at_fermi_level_per_eV_per_atom": 0.46, "unenhanced_sommerfeld_coefficient_mJ_per_K2_per_mol_of_atoms": 1.08, "density_g_per_cm3": 4.78, "volume_Å3_per_atom": 21.3, "magnetic_order": "none", "formation_energy_with_spin_orbit_eV_per_atom": -1.619, "band_gap_with_spin_orbit_eV": 0.0, "states_at_fermi_level_with_spin_orbit_per_eV_per_atom": 0.46, "dimensions_of_bonding": 3, "is_polar": false, "nearest_neighbours_Å": {"Sc–P": 2.65, "Sc–Se": 2.72, "Sc–Sb": 2.82}, "neighbours": {"Sc1": "2 P at 2.66 Å, 3 Se (1 at 2.74 and 2 at 2.88 Å), 1 Sb at 2.82 Å and 5 Sc (1 at 3.64, 2 at 3.70 and 2 at 3.81 Å)", "Sc2": "1 P at 2.65 Å, 3 Se (2 at 2.72 and 1 at 2.91 Å) and 2 Sb at 2.83 Å [ScPSe₃, with angles of 89, 91, 93 and 177°]", "Sb": "6 Sc (2 at 2.82 and 4 at 2.83 Å) [octahedron, angles 85 to 95°]", "P": "6 Sc (2 at 2.65 and 4 at 2.66 Å)", "Se1": "6 Sc (4 at 2.88 and 2 at 2.91 Å)", "Se2": "6 Sc (4 at 2.72 and 2 at 2.74 Å)"}, "shortest_distances_of_other_pairs_Å": {"Sb–Sb": 3.89}, "lowest_mixture_of_other_formulas": [{"formula": "Sc2PSe", "space_group": "P6_3/mmc", "share_of_atoms": 0.5, "formation_energy_eV_per_atom": -1.861, "structure_is_by_analogy": true}, {"formula": "Sc2SbSe", "space_group": "Pnma", "share_of_atoms": 0.5, "formation_energy_eV_per_atom": -1.494, "structure_is_by_analogy": true}], "energy_above_that_mixture_meV_per_atom": 58}, "structure": {"cell": {"a": 6.779, "b": 3.893, "c": 6.84, "beta": 109.23}, "sites": [["Sc", "2m", 0.2345, 0, 0.7267], ["Sc", "2n", 0.2474, 0.5, 0.2707], ["Sb", "1a", 0, 0, 0], ["P", "1f", 0, 0.5, 0.5], ["Se", "1e", 0.5, 0.5, 0], ["Se", "1g", 0.5, 0, 0.5]], "relaxed_in": "r²SCAN", "before_relaxation": {"source": "a calculated one from the Alexandria database", "space_group": "P2/m", "cell": {"a": 6.779, "b": 3.899, "c": 6.862, "beta": 109.3}, "sites": [["Sc", "2m", 0.2351, 0, 0.7261], ["Sc", "2n", 0.2484, 0.5, 0.2723], ["Sb", "1a", 0, 0, 0], ["P", "1f", 0, 0.5, 0.5], ["Se", "1e", 0.5, 0.5, 0], ["Se", "1g", 0.5, 0, 0.5]]}}, "notes_on_the_results": {"notes": ["Through its 2 P and 3 Se, Sc1 shares edges with 8 Sc, and corners with 9 Sc (Sc–P/Se–Sc 92 to 180°). Through its 1 P and 3 Se, Sc2 shares edges with 5 Sc, and corners with 10 Sc (Sc–P/Se–Sc 91 to 180°). That count leaves out Sb.", "The formation energy is relative to hcp Sc (ferromagnetic in r²SCAN, unlike the real metal; the moments lower that metal by about 40 meV per Sc atom), rhombohedral Sb, black P (measured enthalpies usually start from red P or else from white P, which lies higher) and trigonal Se.", "No lower state came from starting with parallel spins."]}, "run_times": {"relaxation_and_ground_state": ["The learned potential PET-MAD, first guess at the structure, which DFT may not use (8 atoms): 14 s on 4 vCPUs (AMD EPYC).", "r²SCAN single point, 4 runs (8 atoms): from 12 s (200 k-points, light settings) to 20 s (200 k-points, spin-polarised, light settings) on 4 vCPUs (AMD EPYC), summing to 65 s.", "r²SCAN single point (8 atoms, 540 k-points): 10 s on 16 vCPUs (AMD EPYC).", "r²SCAN relaxation (8 atoms, 240 k-points, 5 steps): 7 s on 16 vCPUs (AMD EPYC).", "r²SCAN single point with band energies (8 atoms, 250 k-points, bands at 366 k-points): 11 s on 16 vCPUs (AMD EPYC).", "r²SCAN single point with density of states (8 atoms, 120 k-points, 960-point k-mesh for the density of states): 7 s on 16 vCPUs (AMD EPYC).", "r²SCAN+SOC single point with density of states (8 atoms, 120 k-points, 960-point k-mesh for the density of states): 26 s on 16 vCPUs (AMD EPYC).", "Together these used 22 vCPU-minutes."]}}